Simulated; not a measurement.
{"formula": "Li2Ti2Pt2GaAl", "space_group": "P-4m2", "property": "relaxed structure and formation energy", "method": {"name": "r²SCAN", "program": "dft", "known_error": "On alloys and other crystals with few anions or none in our tests, it missed measured formation enthalpies by 0.05 eV per atom and volumes by 1.5% on average. Its competing phases and elements may have used any of our builds. Put on one zero, their energies agreed within 0.13 meV per atom in nine of ten, but about one magnetic run in fifty ended in another state."}, "notes": ["A learned potential took the relaxation's first steps, and DFT finished it. No distortion of lower symmetry was looked for, except any that an order of spins or orbitals brings, so the crystal may be unstable against one.", "The values with spin–orbit coupling rest on a further run, with no atom moved. All the others leave it out.", "The hull is built from a list of measured and predicted phases of these elements, in the same method. Most of those were relaxed by a learned potential and then loosely by DFT, which in a few left the potential's cell as it was.", "In our tests the cohesive energies of 22 transition metals missed by 0.4 eV per atom on average, and a compound carries its elements' errors in proportion.", "A label such as Ti1 counts that element's sites, in the structure's order.", "Our list of phases has no other structure of this formula, so none was compared.", "In an intermetallic compound, boride, carbide or silicide of a transition metal, the gap in r²SCAN can be too wide as well as too narrow."], "values": {"formation_energy_eV_per_atom": -0.897, "energy_above_hull_meV_per_atom": 0, "cohesive_energy_eV_per_atom": 4.69, "band_gap_eV": 1.16, "gap_is_direct": false, "least_direct_gap_eV": 1.49, "density_g_per_cm3": 8.72, "volume_Å3_per_atom": 14.2, "magnetic_order": "none", "formation_energy_with_spin_orbit_eV_per_atom": -0.897, "band_gap_with_spin_orbit_eV": 1.13, "least_direct_gap_with_spin_orbit_eV": 1.4, "dimensions_of_bonding": 3, "is_polar": false, "nearest_neighbours_Å": {"Li–Ga": 2.63, "Li–Ti": 2.63, "Pt–Al": 2.63, "Ti–Pt": 2.63}, "neighbours": {"Li": "4 Ti (2 at 2.63 and 2 at 2.66 Å), 2 Ga at 2.63 Å, 2 Al at 2.66 Å and 6 Pt at 3.05 Å", "Ti1": "4 Li at 2.63 Å, 4 Pt at 2.66 Å, 4 Ga at 3.05 Å and 2 Al at 3.05 Å", "Ti2": "4 Pt at 2.63 Å, 4 Li at 2.66 Å, 4 Al at 3.05 Å and 2 Ga at 3.05 Å", "Pt": "4 Ti (2 at 2.63 and 2 at 2.66 Å), 2 Al at 2.63 Å, 2 Ga at 2.66 Å and 6 Li at 3.05 Å", "Ga": "4 Li at 2.63 Å, 4 Pt at 2.66 Å and 6 Ti at 3.05 Å", "Al": "4 Pt at 2.63 Å, 4 Li at 2.66 Å and 6 Ti at 3.05 Å"}, "lowest_mixture_of_other_formulas": [{"formula": "LiTiPtAl", "space_group": "F-43m", "share_of_atoms": 0.5, "formation_energy_eV_per_atom": -0.924, "structure_is_from": "OQMD"}, {"formula": "LiTiPtGa", "space_group": "F-43m", "share_of_atoms": 0.5, "formation_energy_eV_per_atom": -0.868, "structure_is_from": "OQMD"}], "energy_above_that_mixture_meV_per_atom": -1}, "structure": {"cell": {"a": 4.314, "c": 6.106}, "sites": [["Li", "2g", 0, 0.5, 0.246], ["Ti", "1a", 0, 0, 0], ["Ti", "1c", 0.5, 0.5, 0.5], ["Pt", "2g", 0, 0.5, 0.7458], ["Ga", "1b", 0.5, 0.5, 0], ["Al", "1d", 0, 0, 0.5]], "relaxed_in": "r²SCAN", "before_relaxation": {"source": "a calculated one from the Open Quantum Materials Database", "space_group": "P-4m2", "cell": {"a": 4.33, "c": 6.126}, "sites": [["Li", "2g", 0, 0.5, 0.2482], ["Ti", "1a", 0, 0, 0], ["Ti", "1c", 0.5, 0.5, 0.5], ["Pt", "2g", 0, 0.5, 0.7446], ["Ga", "1b", 0.5, 0.5, 0], ["Al", "1d", 0, 0, 0.5]]}}, "notes_on_the_results": {"notes": ["The formation energy is relative to bcc Li, ω-Ti (lower in r²SCAN than its usual form), fcc Pt, α-Ga and fcc Al.", "No moments survive from a start with parallel spins.", "The band gap is indirect, from R to M. The least direct gap lies at a point near k = (0.35, 0, 0). Here k is in the reciprocal axes of the conventional cell."]}, "run_times": {"relaxation_and_ground_state": ["The learned potential PET-MAD, first guess at the structure, which DFT may not use (8 atoms): 15 s on 4 vCPUs (AMD EPYC).", "r²SCAN single point, 3 runs (8 atoms): from 10 s (64 k-points) to 18 s (72 k-points, spin-polarised) on 4 vCPUs (Intel Xeon), summing to 44 s.", "r²SCAN relaxation (8 atoms, 72 k-points, 5 steps): 17 s on 4 vCPUs (Intel Xeon).", "r²SCAN single point with band energies, 3 runs (8 atoms, 72 k-points): from 12 s (bands at 17 k-points) to 20 s (bands at 48 k-points) on 4 vCPUs (Intel Xeon), summing to 51 s.", "r²SCAN+SOC single point with band energies (8 atoms, 64 k-points, bands at 12 k-points): 26 s on 4 vCPUs (Intel Xeon).", "Together these used 10 vCPU-minutes."]}}